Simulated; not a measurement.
{"formula": "Cs2LiYBr6", "space_group": "Fm-3m", "property": "Bader charges", "method": {"name": "r²SCAN+rVV10, with Bader's analysis of the density", "program": "our DFT code", "known_error": "In our tests on over 100 crystals, our DFT code's and VASP's mean charges of an element differed by 0.01 e in the median, and by about 0.3 e at most, in perchlorates, where our DFT code's match a calculation with all the electrons."}, "notes": ["A Bader charge is not an oxidation state: in a salt it's usually smaller, and in an alloy it also counts how the atoms share the space.", "Our own script averages the atoms' charges, and gives any maximum of the density on a bond between two like atoms of a non-metal or metalloid to those atoms.", "The remaining notes are on the crystal's structure and ground state.", "The gap of a halide in r²SCAN+rVV10 is typically 25 to 35% too narrow, by our tests."], "structure": {"cell": {"a": 10.962}, "sites": [["Cs", "8c", 0.25, 0.25, 0.25], ["Li", "4a", 0, 0, 0], ["Y", "4b", 0.5, 0.5, 0.5], ["Br", "24e", 0.2472, 0, 0]], "relaxed_in": "r²SCAN+rVV10", "starting_structure": "a calculated one from the Materials Project"}, "values": {"mean_charges_e": {"Cs": 0.86, "Li": 0.91, "Y": 2.08, "Br": -0.79}, "mean_basin_volumes_Å3": {"Cs": 38.6, "Li": 3.9, "Y": 14.4, "Br": 39.0}}, "ground_state": {"method": "r²SCAN+rVV10", "program": "our DFT code", "energy_above_hull_meV_per_atom": 0, "magnetic_order": "none"}, "run_times": {"this_property": ["Our DFT code, r²SCAN+rVV10 single point with Bader charges (10 atoms, 5×5×5 k-mesh): 15 s on 4 vCPUs (Intel Xeon)."]}}